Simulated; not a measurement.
{"formula": "PdSbO4", "space_group": "Pnc2", "property": "magnetic ground state among collinear orders", "method": {"name": "r²SCAN", "program": "dft", "known_error": "On oxides and halides that come out as metals without a U in our tests, it told rightly whether a magnet has a net moment or is an antiferromagnet in 25 of 44, and gave moments to 32 of 38 that have no magnetic order. Its competing phases and elements may have used any of our builds. Put on one zero, their energies agreed within 0.13 meV per atom in nine of ten, but about one magnetic run in fifty ended in another state."}, "notes": ["The moments are spins alone, and a site's is that within a sphere whose radius is about 0.4 of its atom's shortest bond.", "A label such as O2 counts that element's sites, in the structure's order.", "The values with spin–orbit coupling rest on a further run, with no atom moved and the spins started along c. All the others leave it out.", "Without a U, r²SCAN can turn an insulating oxide or halide with moments into a metal.", "r²SCAN can give a metal moments that are too large, or that the real one lacks, and can choose the wrong order."], "caution": "Some of these results are doubtful; see the notes after them.", "structure": {"cell": {"a": 5.305, "b": 4.599, "c": 5.607}, "sites": [["Pd", "2a", 0, 0, 0], ["Sb", "2b", 0.5, 0, 0.3045], ["O", "4c", 0.1816, 0.227, 0.257], ["O", "4c", 0.3466, 0.7415, 0.5426]], "relaxed_in": "r²SCAN", "starting_structure": "a calculated one from the Alexandria database"}, "values": {"magnetic_order": "antiferromagnetic", "kind_of_order_is_decided_in_this_method": true, "net_moment_μB_per_formula_unit": 0.0, "site_moments_μB": {"Pd": [0.57, -0.57], "O2": [0.07, -0.07]}, "with_spin_orbit": {"sizes_of_spin_moments_μB": {"Pd": 0.57}}, "without_it_on_the_same_k_points": {"sizes_of_spin_moments_μB": {"Pd": 0.57}}, "list_of_orders": [{"order": "the ground state's order (spins opposed in none of the Pd–Pd pairs at 3.63 Å, all at 5.29 Å and none at 5.62 Å)", "energy_meV_per_magnetic_atom": -17.2}, {"order": "spins opposed in half of the Pd–Pd pairs at 3.63 Å, all at 5.29 Å and all at 5.62 Å", "energy_meV_per_magnetic_atom": -4.7}, {"order": "parallel spins", "energy_meV_per_magnetic_atom": 0}, {"order": "spins opposed in all of the Pd–Pd pairs at 3.63 Å, all at 5.29 Å and none at 5.62 Å", "energy_meV_per_magnetic_atom": 5.0}]}, "ground_state": {"method": "r²SCAN", "program": "dft", "energy_above_hull_meV_per_atom": 23}, "notes_on_the_results": {"notes": ["By their coarse meshes of k-points, the list's energies can be several meV off.", "The crystal lies 23 meV per atom above another structure of this formula, one from OQMD in space group I4_1md.", "Spins are parallel out to 4.60 Å, and opposed in all of the Pd–Pd pairs at 5.30 Å and in none at 5.61 Å. The spins form alternating (100) layers, 5.3 Å apart.", "This is the lowest state found from 11 collinear starts. The list's distances and energies, per Pd, are from rougher runs with fewer k-points, on the structure relaxed from parallel spins. With the two compared states relaxed and with the full k-points, this state lies 17.3 meV per Pd below parallel spins. The list leaves out further states, from +6.6 up."]}}